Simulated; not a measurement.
{"formula": "AuCrO4", "space_group": "P2_1/m", "property": "band gap and magnetic moments under pressure", "method": {"name": "r²SCAN+U (U = 1 eV on Cr), from cells of slightly less and more volume with the shape and atoms relaxed, at 0 K", "program": "dft", "known_error": "In our tests of r²SCAN on nine mostly stiff crystals without moments, the gap's dE/d ln V was on average 1.0 eV from the measured one and its dE/dP 7 meV per GPa, though a soft crystal's error per GPa can be many times that, and those tests say nothing of a magnet's slopes."}, "notes": ["The slopes leave out spin–orbit coupling, which can change them.", "The remaining notes are on the crystal's structure and ground state.", "r²SCAN+U can choose the wrong magnetic order, or give one to a crystal that really has none."], "caution": "Some of these results are doubtful; see the notes after them.", "values": {"gap_slope_with_pressure_meV_per_GPa": null, "gap_slope_with_log_volume_eV": 0.15, "least_direct_gap_slope_with_log_volume_eV": 0.09, "log_moment_slope_with_log_volume": null, "hydrostatic_bulk_modulus_GPa": null}, "structure": {"cell": {"a": 4.864, "b": 7.319, "c": 5.204, "beta": 109.3}, "sites": [["Au", "2a", 0, 0, 0], ["Cr", "2e", 0.4028, 0.25, 0.6985], ["O", "2e", 0.364, 0.25, 0.3827], ["O", "2e", 0.7768, 0.25, 0.8964], ["O", "4f", 0.2561, 0.0619, 0.7706]], "relaxed_in": "r²SCAN+U (U = 1 eV on Cr)", "starting_structure": "a calculated one from the Alexandria database"}, "ground_state": {"method": "r²SCAN+U", "program": "dft", "energy_above_hull_meV_per_atom": 86, "band_gap_eV": 0.19, "band_gap_with_spin_orbit_eV": 0.18, "magnetic_order": "antiferromagnetic"}, "notes_on_the_results": {"notes": ["With 1% less and more volume (steps of 0.01 in ln V), and the shape and atoms relaxed, in the same magnetic order, the pressure changes by +0.20 and −0.19 GPa, which is a bulk modulus of 19.5 GPa. Each 1% of volume changes a by 0.10%, b by −0.10% and c by 1.15%, and the angles too. Since layers, chains and molecules are too easily squeezed without dispersion forces, that modulus can't be trusted, and nor can a slope per GPa, so neither counts as a result.", "The r²SCAN+U gap changes by −1 meV when squeezed and by +2 meV when stretched, so dE/d ln V is 0.15 eV and dE/dP is −7.6 meV per GPa.", "The least direct gap changes by 0 meV when squeezed and by +1 meV when stretched, so its dE/d ln V is 0.09 eV and its dE/dP is −4.7 meV per GPa.", "The moments are too weak for a slope, at 0.046 μB per atom. From the squeezed cell to the stretched one, the integral of the spin density's size is 0.046, 0.046 and 0.047 μB per atom.", "A slope of under 1 eV in the volume is within the method's error, so even its sign is unsure.", "The remaining notes are on the crystal's structure and ground state.", "The crystal's relaxation began in space group Cmcm with 12 atoms in the primitive cell, and didn't keep that symmetry.", "Where a spin is spread over several atoms, as here, the gap in r²SCAN+U was mostly from a tenth to nearly all of HSE06's in our tests."]}, "run_times": {"this_property": ["r²SCAN+U relaxation in a fixed cell, 9 runs (24 atoms, 112 k-points, spin-polarised): from 31 s (2 steps) to 68 s (6 steps) on 16 vCPUs (AMD EPYC), summing to 7.7 min.", "r²SCAN+U single point with band energies, 3 runs (24 atoms, 112 k-points, spin-polarised): from 54 s (bands at 109 k-points) to 61 s (bands at 135 k-points) on 16 vCPUs (AMD EPYC), summing to 2.9 min.", "Together these used 2.8 vCPU-hours."]}}